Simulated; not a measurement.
{"formula": "Sr2RhAu3In4", "space_group": "P-4m2", "property": "plasma frequency and Fermi velocity", "method": {"name": "r²SCAN", "program": "The DFT code and BoltzTraP2 26.3.1", "known_error": "In our tests on 28 metals, its plasma frequencies missed the measured ones by 13% in the median and were mostly too high, most of all in the magnets Fe and FeSn, at 1.7 and 2.6 times the measured."}, "notes": ["BoltzTraP2 interpolated the bands from 1350 irreducible k-points. The sums over the Fermi surface are at 300 K, without spin–orbit coupling. The plasma frequency is Drude's, unscreened. All electrons are taken to have one mean free path λ, which isn't calculated. Correlations that make electrons heavier are left out."], "values": {"plasma_frequency_eV": 4.54, "rms_fermi_velocity_1e5_m_per_s": 6.35, "resistivity_times_mean_free_path_1e-16_ohm_m2": 16.0, "lowest_plasma_frequency_eV": 2.61, "highest_plasma_frequency_eV": 5.25, "resistivity_times_mean_free_path_along_best_axis_1e-16_ohm_m2": 12.0, "resistivity_times_mean_free_path_along_worst_axis_1e-16_ohm_m2": 46.3}, "structure": {"cell": {"a": 4.581, "c": 11.539}, "sites": [["Sr", "2g", 0, 0.5, 0.2421], ["Rh", "1a", 0, 0, 0], ["Au", "1b", 0.5, 0.5, 0], ["Au", "2g", 0, 0.5, 0.6425], ["In", "1c", 0.5, 0.5, 0.5], ["In", "1d", 0, 0, 0.5], ["In", "2g", 0, 0.5, 0.8782]], "relaxed_in": "r²SCAN", "starting_structure": "a calculated one from the Alexandria database"}, "ground_state": {"method": "r²SCAN", "program": "dft", "energy_above_hull_meV_per_atom": 68, "magnetic_order": "none"}, "notes_on_the_results": {"notes": ["The plasma frequency is 5.25 eV in the ab plane and 2.61 along c, with a root mean square of 4.54. On their own k-mesh, these sums have 0.47 states per eV and atom at the Fermi level.", "The resistivity times λ is 12.0 × 10⁻¹⁶ Ω m² in the ab plane and 46.3 along c, with a harmonic mean of 16.0."]}, "run_times": {"this_property": ["r²SCAN single point with band energies (10 atoms, 196 k-points, bands at 40 k-points): 54 s on 4 vCPUs (Intel Xeon).", "r²SCAN single point with band energies, 9 runs (10 atoms, 196 k-points): from 12 s (bands at 225 k-points) to 48 s (bands at 320 k-points) on 16 vCPUs, summing to 4.6 min.", "BoltzTraP2, band interpolation and Boltzmann transport, 5 runs (10 atoms): from 7 s (9 bands, 40 irreducible k-points) to 24 s (10 bands, 1,350 irreducible k-points) on 4 vCPUs (AMD EPYC), summing to 64 s.", "Together these used 81 vCPU-minutes."]}}